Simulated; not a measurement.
{"material": "amorphous Al₇₇Si₁₃Ca₁₀ oxide", "family": "silicate glasses and oxynitrides", "design": {"base": "Al", "second": "Si", "second_percent": 13, "third": "Ca", "third_percent": 10, "fourth": null, "fourth_percent": 0, "nitrogen": 0}, "nominal_atomic_percent": {"Al": 30.62, "Ca": 3.98, "O": 60.24, "Si": 5.17}, "method": "One cell of this glass, which learned potentials quenched from the melt and DFT then relaxed. One cell's values scatter about the glass's. Springs kept the hot anions from pairing. So fast a quench leaves more disorder than a real glass has, and the composition may really crystallise or unmix. VASP then calculated the cells in r²SCAN+rVV10 at one k-point, without spin. A cell counts as relaxed if no force is over 0.15 eV/Å. A learned potential proposes how the ions follow a strain or a field, and directions in which it slides are pinned. That can leave one cell's modulus a fifth too high. The moduli are Voigt's averages, an upper bound. Neighbours are counted within 1.32 times the cation's usual distance to its three nearest anions, and their means are over the cations. The mean bond length averages each kind of bond's median. The formation energy is from the elements' crystals and molecules, whose runs had their own cutoff and k-meshes, with no correction. The electrons' responses are plain r²SCAN's. The spectrum is of independent electrons on a finer mesh, with the empty bands raised by HSE06's shift. Tauc's line is fitted where α is 30,000 to 200,000 per cm, and no gap is given where it ends well below the cells' lowest transitions. The index is at 633 nm, from ε∞ in a finite field, with that spectrum's dispersion.", "check_against_measurements": {"summary": "Against measurements on dense films and bulk glasses of oxides and oxynitrides, this method's mean error, and its root-mean-square error in a change, were: density 1% low and 5% (45 cases); Young's modulus 18% low and 21% (29 cases); index 1% high and 3% (34 cases); dielectric constant κ 3% low and 37% (76 cases); Tauc gap 13% low and 23% (31 cases, and 1 with no value). Over amorphous materials of all sorts, they were 1% high and 2% for 50 bond lengths, and 1% high and 13% for 53 coordination numbers. No formation energy or thermal conductivity was compared.", "properties": {"density": {"bar": "met", "least_change_taken_as_resolved": "12%"}, "Young's modulus": {"bar": "missed, with an error in a change of 21% (23% among films), against a bar of 11% and 64% for predicting no change", "least_change_taken_as_resolved": "26%"}, "refractive index": {"bar": "missed, with an error in a change of 4.1% among films, against a bar of 3.5% and 19% for predicting no change", "least_change_taken_as_resolved": "7%"}, "dielectric constant κ": {"bar": "missed, with an error in a change of 37% (45% among films), against a bar of 15% and 90% for predicting no change", "least_change_taken_as_resolved": "45%"}, "Tauc gap": {"bar": "missed, with an error in a change of 23%, against a bar of 9% and 39% for predicting no change", "least_change_taken_as_resolved": "26%"}, "mean bond length": {"bar": "missed, with an error in a change of 2.7% among films, against a bar of 2% and 22% for predicting no change", "least_change_taken_as_resolved": "4%"}, "mean coordination number": {"bar": "missed, with an error in a change of 13% (15% among films), against a bar of 10% and 69% for predicting no change", "least_change_taken_as_resolved": "17%"}}}, "atoms_in_the_cell": {"Al": 30, "Ca": 4, "O": 59, "Si": 5}, "density_g_per_cm3": 2.98, "youngs_modulus_gpa": 111.583, "mean_coordination": 4.487, "mean_bond_length_angstrom": 1.874, "formation_energy_ev_per_atom": -3.217, "bulk_modulus_gpa": 88.437, "shear_modulus_gpa": 43.259, "failures": [], "structure_from_the_learned_potential": {"cubic_cell_side_angstrom": 10.469, "positions_angstrom": {"Al": [[0.453, 10.448, 1.355], [3.426, 6.551, 3.252], [7.165, 1.766, 8.423], [0.722, 6.804, 8.002], [7.941, 0.653, 0.55], [10.176, 3.499, 3.128], [8.131, 7.387, 1.786], [5.525, 6.759, 8.196], [1.611, 8.002, 0.148], [6.833, 2.011, 3.126], [2.502, 1.097, 9.254], [2.045, 3.898, 7.922], [8.828, 3.456, 10.432], [9.31, 8.717, 9.628], [4.433, 5.358, 5.75], [8.403, 5.886, 9.378], [0.975, 5.116, 10.353], [7.211, 5.38, 4.171], [5.747, 0.725, 5.69], [5.495, 7.869, 5.281], [1.019, 7.886, 5.173], [5.194, 9.629, 9.977], [8.653, 7.132, 6.379], [8.637, 2.062, 5.73], [7.28, 4.54, 6.884], [5.418, 8.724, 2.294], [7.426, 4.195, 1.847], [4.564, 3.003, 7.406], [6.993, 9.254, 7.541], [1.438, 0.319, 4.192]], "Ca": [[8.67, 9.757, 3.874], [4.93, 3.638, 0.032], [3.146, 2.859, 4.606], [3.131, 9.321, 7.035]], "O": [[3.276, 4.216, 6.727], [7.136, 8.112, 6.128], [8.43, 7.343, 10.466], [9.446, 10.051, 0.362], [5.257, 8.073, 0.625], [7.075, 5.85, 8.112], [2.839, 0.642, 3.247], [5.087, 9.558, 5.648], [6.73, 0.49, 7.258], [1.662, 7.291, 6.672], [3.75, 10.376, 9.338], [1.519, 0.5, 7.916], [1.027, 6.492, 1.01], [1.662, 7.151, 3.541], [7.113, 8.555, 2.599], [10.431, 5.221, 3.094], [5.637, 4.22, 6.425], [5.76, 2.75, 8.681], [7.574, 5.874, 2.472], [3.132, 2.719, 8.772], [1.652, 9.259, 1.222], [9.477, 6.417, 7.844], [9.106, 3.365, 1.688], [6.373, 2.823, 1.483], [7.297, 1.213, 4.835], [4.454, 7.989, 3.57], [8.147, 5.519, 5.661], [1.763, 9.42, 5.173], [1.523, 1.575, 5.442], [7.5, 4.667, 0.025], [5.146, 1.559, 3.59], [5.783, 6.202, 4.667], [1.6, 5.425, 8.736], [4.902, 5.856, 9.602], [0.667, 2.952, 7.513], [4.853, 10.263, 1.62], [7.815, 0.798, 2.264], [0.105, 0.215, 3.05], [8.567, 8.935, 8.126], [4.582, 6.921, 6.688], [9.703, 0.888, 6.486], [1.391, 1.354, 0.387], [0.477, 8.056, 9.292], [3.07, 7.566, 9.859], [1.313, 2.813, 2.731], [4.435, 1.733, 6.232], [5.689, 8.502, 8.539], [3.634, 2.204, 1.444], [8.396, 1.927, 9.765], [7.1, 3.737, 3.632], [6.683, 0.081, 9.963], [3.817, 6.101, 1.581], [9.752, 7.875, 5.241], [9.837, 4.737, 9.832], [2.017, 3.915, 0.466], [7.968, 2.946, 7.163], [3.451, 5.165, 4.29], [9.531, 2.915, 4.565], [9.72, 7.738, 2.445]], "Si": [[2.028, 2.578, 1.324], [0.697, 1.466, 6.849], [4.156, 0.976, 2.452], [0.412, 6.635, 2.582], [4.231, 6.845, 0.221]]}}, "structure_relaxed_by_dft": {"cubic_cell_side_angstrom": 10.46, "positions_angstrom": {"Al": [[0.454, 10.439, 1.361], [3.412, 6.54, 3.251], [7.15, 1.74, 8.43], [0.725, 6.804, 7.991], [7.939, 0.654, 0.552], [10.159, 3.498, 3.13], [8.114, 7.386, 1.783], [5.522, 6.755, 8.182], [1.615, 8.013, 0.143], [6.836, 2.001, 3.127], [2.497, 1.092, 9.249], [2.038, 3.897, 7.919], [8.839, 3.454, 10.413], [9.298, 8.714, 9.616], [4.428, 5.349, 5.745], [8.397, 5.883, 9.366], [0.989, 5.127, 10.351], [7.202, 5.369, 4.161], [5.733, 0.731, 5.664], [5.493, 7.859, 5.257], [1.021, 7.879, 5.171], [5.194, 9.621, 9.96], [8.646, 7.117, 6.367], [8.63, 2.058, 5.733], [7.274, 4.527, 6.884], [5.404, 8.72, 2.297], [7.416, 4.187, 1.835], [4.556, 2.994, 7.402], [6.985, 9.247, 7.513], [1.439, 0.321, 4.193]], "Ca": [[8.667, 9.744, 3.889], [4.935, 3.633, 0.03], [3.134, 2.862, 4.613], [3.14, 9.33, 7.012]], "O": [[3.271, 4.212, 6.727], [7.133, 8.097, 6.11], [8.417, 7.343, 10.457], [9.442, 10.043, 0.362], [5.253, 8.075, 0.619], [7.068, 5.846, 8.102], [2.839, 0.653, 3.253], [5.093, 9.55, 5.619], [6.715, 0.489, 7.239], [1.673, 7.284, 6.665], [3.748, 10.367, 9.334], [1.519, 0.494, 7.912], [1.036, 6.505, 1.011], [1.653, 7.139, 3.547], [7.096, 8.542, 2.615], [10.403, 5.222, 3.07], [5.631, 4.206, 6.416], [5.754, 2.744, 8.673], [7.564, 5.866, 2.461], [3.127, 2.711, 8.762], [1.659, 9.256, 1.235], [9.47, 6.411, 7.835], [9.099, 3.35, 1.682], [6.354, 2.818, 1.494], [7.296, 1.217, 4.832], [4.437, 7.979, 3.565], [8.131, 5.508, 5.655], [1.764, 9.413, 5.169], [1.522, 1.575, 5.442], [7.499, 4.651, 0.017], [5.155, 1.543, 3.607], [5.77, 6.187, 4.649], [1.601, 5.425, 8.727], [4.9, 5.852, 9.588], [0.659, 2.946, 7.517], [4.852, 10.26, 1.619], [7.812, 0.786, 2.267], [0.106, 0.216, 3.054], [8.552, 8.934, 8.117], [4.585, 6.914, 6.674], [9.691, 0.873, 6.478], [1.397, 1.351, 0.393], [0.471, 8.047, 9.288], [3.067, 7.561, 9.841], [1.307, 2.817, 2.736], [4.417, 1.722, 6.229], [5.689, 8.499, 8.525], [3.637, 2.214, 1.459], [8.394, 1.924, 9.758], [7.11, 3.726, 3.626], [6.674, 0.102, 9.945], [3.813, 6.097, 1.581], [9.747, 7.865, 5.236], [9.837, 4.755, 9.84], [2.021, 3.917, 0.467], [7.959, 2.934, 7.165], [3.439, 5.154, 4.29], [9.536, 2.914, 4.578], [9.704, 7.747, 2.437]], "Si": [[2.029, 2.581, 1.331], [0.693, 1.457, 6.849], [4.159, 0.98, 2.46], [0.406, 6.64, 2.574], [4.228, 6.84, 0.218]]}}, "run_times": ["melt and quench on the learned potential PET-MAD-S 1.6 (with VASP's single points, to correct its pressure), 6 runs (98 atoms): 3,658 to 6,635 s each on 4 vCPUs (AMD EPYC, Intel Xeon).", "r²SCAN+rVV10 relaxation in VASP, 6 runs (98 atoms): 206 to 706 s each on 16 vCPUs (AMD EPYC, Intel Xeon).", "r²SCAN response to a field in VASP, 4 runs (98 atoms): 479 to 1,136 s each on 16 vCPUs (AMD EPYC, Intel Xeon).", "r²SCAN+rVV10 force constants in VASP, 4 runs (98 atoms): 457 to 697 s each on 16 vCPUs (AMD EPYC, Intel Xeon).", "r²SCAN+rVV10 elastic constants in VASP, 6 runs (98 atoms): 674 to 1,186 s each on 16 vCPUs (AMD EPYC, Intel Xeon).", "HSE06 levels in VASP, 4 runs (98 atoms): 121 to 201 s each on 16 vCPUs (AMD EPYC, Intel Xeon).", "r²SCAN optical spectrum in VASP, 4 runs (98 atoms): 342 to 525 s each on 16 vCPUs (AMD EPYC, Intel Xeon)."]}